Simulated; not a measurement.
{"formula": "Cs3Sb2Cl9", "space_group": "P-3m1", "property": "relaxed structure and formation energy", "method": {"name": "r²SCAN+rVV10", "program": "dft", "known_error": "On compounds with a large volume per atom in our tests, it missed measured formation enthalpies by 0.06 eV per atom and volumes by 1.7% on average. Its competing phases and elements may have used any of our builds. Put on one zero, their energies agreed within 0.13 meV per atom in nine of ten, but about one magnetic run in fifty ended in another state."}, "notes": ["A learned potential took the relaxation's first steps, and DFT finished it. No distortion of lower symmetry was looked for, except any that an order of spins or orbitals brings, so the crystal may be unstable against one.", "The values with spin–orbit coupling rest on a further run, with no atom moved. All the others leave it out.", "The hull is built from a list of measured and predicted phases of these elements, in the same method. Most of those were relaxed by a learned potential and then loosely by DFT, which in a few left the potential's cell as it was.", "A label such as Cs1 counts that element's sites, in the structure's order.", "The formation energy is relative to bcc Cs, rhombohedral Sb and Cl₂ molecules.", "The gap of a halide in r²SCAN+rVV10 is typically 25 to 35% too narrow, by our tests.", "With spin–orbit coupling a gap in r²SCAN+rVV10 is usually too narrow, so it needn't be nearer the real one than the gap without."], "caution": "Some of these results are doubtful; see the notes after them.", "structure": {"cell": {"a": 7.497, "c": 9.231}, "sites": [["Cs", "1a", 0, 0, 0], ["Cs", "2d", "1/3", "2/3", 0.3311], ["Sb", "2d", "1/3", "2/3", 0.8094], ["Cl", "3e", 0.5, 0, 0], ["Cl", "6i", 0.1714, 0.8286, 0.6611]], "relaxed_in": "r²SCAN+rVV10", "before_relaxation": {"source": "a calculated one from the Materials Project", "space_group": "P-3m1", "cell": {"a": 7.621, "c": 9.371}, "sites": [["Cs", "1a", 0, 0, 0], ["Cs", "2d", "1/3", "2/3", 0.333], ["Sb", "2d", "1/3", "2/3", 0.814], ["Cl", "3e", 0.5, 0, 0], ["Cl", "6i", 0.1752, 0.8248, 0.6654]]}}, "values": {"formation_energy_eV_per_atom": -1.716, "energy_above_hull_meV_per_atom": 0, "cohesive_energy_eV_per_atom": 3.13, "band_gap_eV": 2.44, "gap_is_direct": false, "least_direct_gap_eV": 2.53, "density_g_per_cm3": 3.55, "volume_Å3_per_atom": 32.1, "magnetic_order": "none", "formation_energy_with_spin_orbit_eV_per_atom": -1.711, "band_gap_with_spin_orbit_eV": 2.18, "least_direct_gap_with_spin_orbit_eV": 2.34, "dimensions_of_bonding": 3, "is_polar": false, "nearest_neighbours_Å": {"Sb–Cl": 2.51, "Cs–Cl": 3.7}, "neighbours": {"Cs1": "12 Cl (6 at 3.75 and 6 at 3.84 Å) [CsCl₁₂ cuboctahedron]", "Cs2": "12 Cl (3 at 3.70, 3 at 3.74 and 6 at 3.75 Å) [CsCl₁₂ cuboctahedron]", "Sb": "6 Cl (3 at 2.51 and 3 at 2.79 Å)", "Cl1": "2 Sb at 2.79 Å (180° apart) and 4 Cs (2 at 3.74 and 2 at 3.75 Å)", "Cl2": "1 Sb at 2.51 Å and 4 Cs (1 at 3.70, 2 at 3.75 and 1 at 3.84 Å)"}, "lowest_mixture_of_other_formulas": [{"formula": "Cs11Sb6Cl29", "space_group": "C2/m", "share_of_atoms": 0.657, "formation_energy_eV_per_atom": -1.765, "structure_is_by_analogy": true}, {"formula": "CsSbCl4", "space_group": "C2/m", "share_of_atoms": 0.343, "formation_energy_eV_per_atom": -1.571, "structure_is_from": "Alexandria"}], "energy_above_that_mixture_meV_per_atom": -17}, "measured": ["Measured: optical gap 2.96 eV (powder, absorption edge).", "Measured on Cs3Sb2Cl9 (orthorhombic beta phase, Pnma): optical gap 2.98 eV (UV-vis diffuse reflectance).", "Measured: optical gap 2.86 eV (295 K, UV-vis absorption).", "Measured on Cs3Sb2Cl9 (P321): volume 33.68 Å³/atom (diffraction)."], "notes_on_the_results": {"notes": ["Through its 6 Cl, Sb shares corners with 3 Sb (Sb–Cl–Sb 180°). That count leaves out Cs.", "Another structure of this formula, one from the Materials Project in space group Pnma, lies 1 meV per atom below the crystal, which counts as a tie, and has nearly the same volume.", "The relaxed crystal is itself among the listed phases, one from the Materials Project, and the Materials Project or the COD lists a sample in its space group.", "No moments survive from a start with parallel spins.", "The band gap is indirect, from Γ to a point near k = (0, 0.17, 0.42). The least direct gap lies at Γ. Here k is in the reciprocal axes of the conventional cell."]}, "run_times": {"relaxation_and_ground_state": ["The learned potential PET-MAD, first guess at the structure, which DFT may not use (14 atoms): 9 s on 4 vCPUs (Intel Xeon).", "r²SCAN+rVV10 single point, 3 runs (14 atoms): from 11 s (18 k-points) to 15 s (100 k-points) on 4 vCPUs (AMD EPYC), summing to 40 s.", "r²SCAN+rVV10 relaxation (14 atoms, 18 k-points, 8 steps): 29 s on 4 vCPUs (AMD EPYC).", "r²SCAN+rVV10 single point with band energies (14 atoms, 18 k-points, bands at 24 k-points): 10 s on 16 vCPUs (AMD EPYC).", "r²SCAN+rVV10 single point with band energies (14 atoms, 18 k-points, bands at 14 k-points): 11 s on 4 vCPUs (AMD EPYC).", "r²SCAN+rVV10+SOC single point with band energies, 2 runs (14 atoms, 18 k-points): 11 s (bands at 10 k-points) and 16 s (with a search for the band edges over many further k-points) on 16 vCPUs (AMD EPYC).", "Together these used 16 vCPU-minutes."]}}